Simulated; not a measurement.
{"series": "O₂ molecules in amorphous In–Ga–Zn oxides with In:Ga = 2:1", "what_changes": "Zn's share of the cations, and the rate of cooling where the members' names differ in it", "about": "These values are gathered from the members' own records, and the series may have further members that aren't given here. A pair of members is compared in the methods that have both. The methods disagree on it if two put it in opposite orders, each by more than any stated margin, and it's otherwise too close to tell if one is within that margin. Signs are counted likewise. A percentage is null where the mean size is within the margin. Agreement between methods doesn't show that they're right.", "quantities": [{"quantity": "the mean over sites of the level (0/−2) from the conduction edge, in eV", "methods_and_checks": ["Plane-wave PAW DFT in our DFT code, in periodic amorphous cells of about 72 metal atoms that a learned potential quenched and r²SCAN relaxed. r²SCAN found the structures, and the hybrids are single points there. DD-PBE0 has 1/ε∞ of exact exchange, and HISS is a double range-separated hybrid. Each site is an O that was chosen beside its cell's widest void. \"HSE06, relaxed\" is no single point, but has each structure converged again in HSE06. At each charge DFT relaxed starting structures about the site. Where a first round of those gave a form of the wanted sort, with an even number of electrons, a learned potential proposed more. The lowest form of that sort was taken, which needn't be the lowest in the cell. Where hops were searched, it then settled, step by step, into any lower minimum that it reaches with its charge kept, either over less than 0.2 eV or, if that minimum is no hop away, by a way no higher than its lowest hop. The film wasn't annealed about it. The two added O stay bonded: as a molecule at 0, a superoxide at −1 and a peroxide at −2. Unlike other even forms, the molecule was relaxed with spin, as a triplet, and has to keep at least 1.4 of its spin of 2 on its own atoms. Two separate added O may lie lower, and so may the charge −4, as two oxide ions. The first starts lay within about 3.5 Å of the chosen O, and were followed wherever they relaxed to. No dispersion correction was added, which would lower a molecule's energy in the film. Its turning and rattling are treated as harmonic vibrations, which is crude in a wide void. A formation energy has the Fermi level at the same method's conduction edge, counts O from ½O₂ at rest, and has Kumagai and Oba's correction for a charge's images. A level (q/q′) is the Fermi level at which those charges' lowest forms tie. Unless they say otherwise, levels are counted from the same method's conduction edge in the perfect cell, with its atoms at rest, so a positive one is in the band. The valence edge is that cell's highest filled level, and a level under it means that the holes would rather be in the band. Two charges' forms may lie at different places, and what is calculated from both then includes the energy of that move. A site that has no such form, as one that traps nothing, has no value. Two sites that lead to one form count once. The methods share their sites, so they can agree on a difference that is only the sites' scatter. At 30 sites of ten such defects in three compositions, r²SCAN's search was repeated with up to twice the starts and other random shakes. Of their 55 forms, 51 kept their energy within 0.05 eV. The other four differed by 0.3 to 0.5 eV (20 to 35% of r²SCAN's mean gap), two each way, so a search can miss a lower form. In cells four times as large, relaxed again in r²SCAN at the lower cutoff and with no new search, 55 formation energies moved by 0.13 eV, and 39 levels by 0.12 (root mean squares; both about 9% of that gap). Those of charged added O, of two holes and of two trapped electrons moved by up to 0.5. At the same structures, 16 r²SCAN levels differed in VASP by 0.04 eV, and 47 formation energies by 0.08 (root mean squares; 3 and 6% of that gap). From each method's conduction edge, 27 two-electron levels of added O, and of N, F or Cl in an O's place, lay on average 0.60 eV higher in r²SCAN than in the RPA with G₀W₀'s edge, and 0.42 higher in HSE06 (20 and 14% of G₀W₀'s gap). DD-PBE0's and HISS's differed from the RPA's by 2 and 4% of it (root mean squares). No energy or level of this defect in an amorphous film was compared with a measurement, so those and their trends with composition are unchecked. We found no sound measured energy of a peroxide of In, Ga or Zn. In crystals, the enthalpies of making Li₂O₂, SrO₂ and BaO₂ from their metals' oxides and O₂ were compared with measured ones, at 298 K and with r²SCAN's harmonic modes. HSE06's were too high by 0.29 eV for each added O (a root mean square; 49% of their size), which misses our bar of 0.2 eV, DD-PBE0's by 49%, HISS's by 41% and r²SCAN's by 27%. HSE06's changes between metals were off by 17% of the measured changes, within our bar of 50%. HSE06's gap of amorphous InGaZnO₄ is 21% under measured ones, and DD-PBE0's and HISS's are 8 to 9% over."], "members": [{"member": "In:Ga:Zn = 2:1:0, cooled at 10 K/ps", "note": "Over 8 of 8 sites, with a standard error of about 0.13. Hops were searched at 8 sites, which lets a form settle lower.", "r²SCAN": -0.44, "HSE06": -0.61, "DD-PBE0": -0.95, "HISS": -1.07}, {"member": "In:Ga:Zn = 2:1:1, cooled at 10 K/ps", "note": "Over 8 of 8 sites, with a standard error of about 0.10. Hops were searched at 8 sites, which lets a form settle lower.", "r²SCAN": -0.35, "HSE06": -0.49, "DD-PBE0": -0.86, "HISS": -0.9, "HSE06, relaxed": -0.53}, {"member": "In:Ga:Zn = 4:2:3, cooled at 10 K/ps", "note": "Over 6 of 6 sites, with a standard error of about 0.10. Hops were searched at 6 sites, which lets a form settle lower.", "r²SCAN": -0.33, "HSE06": -0.54, "DD-PBE0": -0.91, "HISS": -0.98, "HSE06, relaxed": -0.57}, {"member": "In:Ga:Zn = 2:1:2, cooled at 10 K/ps", "note": "Over 6 of 7 sites, with a standard error of about 0.10. Hops were searched at 7 sites, which lets a form settle lower.", "r²SCAN": -0.25, "HSE06": -0.45, "DD-PBE0": -0.82, "HISS": -0.89, "HSE06, relaxed": -0.48}, {"member": "In:Ga:Zn = 2:1:3, cooled at 10 K/ps", "note": "Over 7 of 7 sites, with a standard error of about 0.10. Hops were searched at 7 sites, which lets a form settle lower.", "r²SCAN": -0.39, "HSE06": -0.67, "DD-PBE0": -1.02, "HISS": -1.16, "HSE06, relaxed": -0.68}], "agreement": {"margin": 0.19, "all methods": {"on_each_member's_sign": {"agree": 5, "disagree": 0}, "on_each_pair's_order": {"agree": 0, "disagree": 0, "too_close_to_tell": 10}}, "HSE06 against r²SCAN": {"on_each_member's_sign": {"agree": 5, "disagree": 0}, "on_each_pair's_order": {"agree": 0, "disagree": 0, "too_close_to_tell": 10}, "mean_difference": -0.2, "mean_absolute_difference_as_percent_of_the_mean_size": 56.8, "mean_absolute_difference_in_changes_between_members_as_percent_of_their_mean_size": null}, "DD-PBE0 against r²SCAN": {"on_each_member's_sign": {"agree": 5, "disagree": 0}, "on_each_pair's_order": {"agree": 0, "disagree": 0, "too_close_to_tell": 10}, "mean_difference": -0.56, "mean_absolute_difference_as_percent_of_the_mean_size": 159.1, "mean_absolute_difference_in_changes_between_members_as_percent_of_their_mean_size": null}, "HISS against r²SCAN": {"on_each_member's_sign": {"agree": 5, "disagree": 0}, "on_each_pair's_order": {"agree": 0, "disagree": 0, "too_close_to_tell": 10}, "mean_difference": -0.648, "mean_absolute_difference_as_percent_of_the_mean_size": 184.1, "mean_absolute_difference_in_changes_between_members_as_percent_of_their_mean_size": null}, "HSE06, relaxed against r²SCAN": {"on_each_member's_sign": {"agree": 4, "disagree": 0}, "on_each_pair's_order": {"agree": 0, "disagree": 0, "too_close_to_tell": 6}, "mean_difference": -0.235, "mean_absolute_difference_as_percent_of_the_mean_size": 71.2, "mean_absolute_difference_in_changes_between_members_as_percent_of_their_mean_size": null}}}, {"quantity": "the mean over sites of the level (0/−1) from the conduction edge, in eV", "methods_and_checks": ["Plane-wave PAW DFT in our DFT code, in periodic amorphous cells of about 72 metal atoms that a learned potential quenched and r²SCAN relaxed. r²SCAN found the structures, and the hybrids are single points there. DD-PBE0 has 1/ε∞ of exact exchange, and HISS is a double range-separated hybrid. Each site is an O that was chosen beside its cell's widest void. \"HSE06, relaxed\" is no single point, but has each structure converged again in HSE06. At each charge DFT relaxed starting structures about the site. Where a first round of those gave a form of the wanted sort, with an even number of electrons, a learned potential proposed more. The lowest form of that sort was taken, which needn't be the lowest in the cell. Where hops were searched, it then settled, step by step, into any lower minimum that it reaches with its charge kept, either over less than 0.2 eV or, if that minimum is no hop away, by a way no higher than its lowest hop. The film wasn't annealed about it. The two added O stay bonded: as a molecule at 0, a superoxide at −1 and a peroxide at −2. Unlike other even forms, the molecule was relaxed with spin, as a triplet, and has to keep at least 1.4 of its spin of 2 on its own atoms. Two separate added O may lie lower, and so may the charge −4, as two oxide ions. The first starts lay within about 3.5 Å of the chosen O, and were followed wherever they relaxed to. No dispersion correction was added, which would lower a molecule's energy in the film. Its turning and rattling are treated as harmonic vibrations, which is crude in a wide void. A formation energy has the Fermi level at the same method's conduction edge, counts O from ½O₂ at rest, and has Kumagai and Oba's correction for a charge's images. A level (q/q′) is the Fermi level at which those charges' lowest forms tie. Unless they say otherwise, levels are counted from the same method's conduction edge in the perfect cell, with its atoms at rest, so a positive one is in the band. The valence edge is that cell's highest filled level, and a level under it means that the holes would rather be in the band. Two charges' forms may lie at different places, and what is calculated from both then includes the energy of that move. A site that has no such form, as one that traps nothing, has no value. Two sites that lead to one form count once. The methods share their sites, so they can agree on a difference that is only the sites' scatter. At 30 sites of ten such defects in three compositions, r²SCAN's search was repeated with up to twice the starts and other random shakes. Of their 55 forms, 51 kept their energy within 0.05 eV. The other four differed by 0.3 to 0.5 eV (20 to 35% of r²SCAN's mean gap), two each way, so a search can miss a lower form. In cells four times as large, relaxed again in r²SCAN at the lower cutoff and with no new search, 55 formation energies moved by 0.13 eV, and 39 levels by 0.12 (root mean squares; both about 9% of that gap). Those of charged added O, of two holes and of two trapped electrons moved by up to 0.5. At the same structures, 16 r²SCAN levels differed in VASP by 0.04 eV, and 47 formation energies by 0.08 (root mean squares; 3 and 6% of that gap). From each method's conduction edge, 27 two-electron levels of added O, and of N, F or Cl in an O's place, lay on average 0.60 eV higher in r²SCAN than in the RPA with G₀W₀'s edge, and 0.42 higher in HSE06 (20 and 14% of G₀W₀'s gap). DD-PBE0's and HISS's differed from the RPA's by 2 and 4% of it (root mean squares). No energy or level of this defect in an amorphous film was compared with a measurement, so those and their trends with composition are unchecked. We found no sound measured energy of a peroxide of In, Ga or Zn. In crystals, the enthalpies of making Li₂O₂, SrO₂ and BaO₂ from their metals' oxides and O₂ were compared with measured ones, at 298 K and with r²SCAN's harmonic modes. HSE06's were too high by 0.29 eV for each added O (a root mean square; 49% of their size), which misses our bar of 0.2 eV, DD-PBE0's by 49%, HISS's by 41% and r²SCAN's by 27%. HSE06's changes between metals were off by 17% of the measured changes, within our bar of 50%. HSE06's gap of amorphous InGaZnO₄ is 21% under measured ones, and DD-PBE0's and HISS's are 8 to 9% over."], "members": [{"member": "In:Ga:Zn = 2:1:0, cooled at 10 K/ps", "note": "Over 8 of 8 sites, with a standard error of about 0.17. Hops were searched at 8 sites, which lets a form settle lower.", "r²SCAN": -0.54, "HSE06": -0.8, "DD-PBE0": -1.15, "HISS": -1.35}, {"member": "In:Ga:Zn = 2:1:1, cooled at 10 K/ps", "note": "Over 8 of 8 sites, with a standard error of about 0.11. Hops were searched at 8 sites, which lets a form settle lower.", "r²SCAN": -0.37, "HSE06": -0.56, "DD-PBE0": -0.93, "HISS": -1.0, "HSE06, relaxed": -0.59}, {"member": "In:Ga:Zn = 4:2:3, cooled at 10 K/ps", "note": "Over 6 of 6 sites, with a standard error of about 0.08. Hops were searched at 6 sites, which lets a form settle lower.", "r²SCAN": -0.52, "HSE06": -0.81, "DD-PBE0": -1.19, "HISS": -1.33, "HSE06, relaxed": -0.82}, {"member": "In:Ga:Zn = 2:1:2, cooled at 10 K/ps", "note": "Over 6 of 7 sites, with a standard error of about 0.08. Hops were searched at 7 sites, which lets a form settle lower.", "r²SCAN": -0.32, "HSE06": -0.52, "DD-PBE0": -0.88, "HISS": -0.94, "HSE06, relaxed": -0.54}, {"member": "In:Ga:Zn = 2:1:3, cooled at 10 K/ps", "note": "Over 7 of 7 sites, with a standard error of about 0.11. Hops were searched at 7 sites, which lets a form settle lower.", "r²SCAN": -0.38, "HSE06": -0.72, "DD-PBE0": -1.08, "HISS": -1.25}], "agreement": {"margin": 0.23, "all methods": {"on_each_member's_sign": {"agree": 5, "disagree": 0}, "on_each_pair's_order": {"agree": 0, "disagree": 0, "too_close_to_tell": 10}}, "HSE06 against r²SCAN": {"on_each_member's_sign": {"agree": 5, "disagree": 0}, "on_each_pair's_order": {"agree": 0, "disagree": 0, "too_close_to_tell": 10}, "mean_difference": -0.256, "mean_absolute_difference_as_percent_of_the_mean_size": 60.1, "mean_absolute_difference_in_changes_between_members_as_percent_of_their_mean_size": null}, "DD-PBE0 against r²SCAN": {"on_each_member's_sign": {"agree": 5, "disagree": 0}, "on_each_pair's_order": {"agree": 0, "disagree": 0, "too_close_to_tell": 10}, "mean_difference": -0.62, "mean_absolute_difference_as_percent_of_the_mean_size": 145.5, "mean_absolute_difference_in_changes_between_members_as_percent_of_their_mean_size": null}, "HISS against r²SCAN": {"on_each_member's_sign": {"agree": 5, "disagree": 0}, "on_each_pair's_order": {"agree": 0, "disagree": 0, "too_close_to_tell": 10}, "mean_difference": -0.748, "mean_absolute_difference_as_percent_of_the_mean_size": 175.6, "mean_absolute_difference_in_changes_between_members_as_percent_of_their_mean_size": null}, "HSE06, relaxed against r²SCAN": {"on_each_member's_sign": {"agree": 3, "disagree": 0}, "on_each_pair's_order": {"agree": 0, "disagree": 0, "too_close_to_tell": 3}, "mean_difference": -0.247, "mean_absolute_difference_as_percent_of_the_mean_size": 61.2, "mean_absolute_difference_in_changes_between_members_as_percent_of_their_mean_size": null}}}, {"quantity": "the mean over sites of the level (−1/−2) from the conduction edge, in eV", "methods_and_checks": ["Plane-wave PAW DFT in our DFT code, in periodic amorphous cells of about 72 metal atoms that a learned potential quenched and r²SCAN relaxed. r²SCAN found the structures, and the hybrids are single points there. DD-PBE0 has 1/ε∞ of exact exchange, and HISS is a double range-separated hybrid. Each site is an O that was chosen beside its cell's widest void. \"HSE06, relaxed\" is no single point, but has each structure converged again in HSE06. At each charge DFT relaxed starting structures about the site. Where a first round of those gave a form of the wanted sort, with an even number of electrons, a learned potential proposed more. The lowest form of that sort was taken, which needn't be the lowest in the cell. Where hops were searched, it then settled, step by step, into any lower minimum that it reaches with its charge kept, either over less than 0.2 eV or, if that minimum is no hop away, by a way no higher than its lowest hop. The film wasn't annealed about it. The two added O stay bonded: as a molecule at 0, a superoxide at −1 and a peroxide at −2. Unlike other even forms, the molecule was relaxed with spin, as a triplet, and has to keep at least 1.4 of its spin of 2 on its own atoms. Two separate added O may lie lower, and so may the charge −4, as two oxide ions. The first starts lay within about 3.5 Å of the chosen O, and were followed wherever they relaxed to. No dispersion correction was added, which would lower a molecule's energy in the film. Its turning and rattling are treated as harmonic vibrations, which is crude in a wide void. A formation energy has the Fermi level at the same method's conduction edge, counts O from ½O₂ at rest, and has Kumagai and Oba's correction for a charge's images. A level (q/q′) is the Fermi level at which those charges' lowest forms tie. Unless they say otherwise, levels are counted from the same method's conduction edge in the perfect cell, with its atoms at rest, so a positive one is in the band. The valence edge is that cell's highest filled level, and a level under it means that the holes would rather be in the band. Two charges' forms may lie at different places, and what is calculated from both then includes the energy of that move. A site that has no such form, as one that traps nothing, has no value. Two sites that lead to one form count once. The methods share their sites, so they can agree on a difference that is only the sites' scatter. At 30 sites of ten such defects in three compositions, r²SCAN's search was repeated with up to twice the starts and other random shakes. Of their 55 forms, 51 kept their energy within 0.05 eV. The other four differed by 0.3 to 0.5 eV (20 to 35% of r²SCAN's mean gap), two each way, so a search can miss a lower form. In cells four times as large, relaxed again in r²SCAN at the lower cutoff and with no new search, 55 formation energies moved by 0.13 eV, and 39 levels by 0.12 (root mean squares; both about 9% of that gap). Those of charged added O, of two holes and of two trapped electrons moved by up to 0.5. At the same structures, 16 r²SCAN levels differed in VASP by 0.04 eV, and 47 formation energies by 0.08 (root mean squares; 3 and 6% of that gap). From each method's conduction edge, 27 two-electron levels of added O, and of N, F or Cl in an O's place, lay on average 0.60 eV higher in r²SCAN than in the RPA with G₀W₀'s edge, and 0.42 higher in HSE06 (20 and 14% of G₀W₀'s gap). DD-PBE0's and HISS's differed from the RPA's by 2 and 4% of it (root mean squares). No energy or level of this defect in an amorphous film was compared with a measurement, so those and their trends with composition are unchecked. We found no sound measured energy of a peroxide of In, Ga or Zn. In crystals, the enthalpies of making Li₂O₂, SrO₂ and BaO₂ from their metals' oxides and O₂ were compared with measured ones, at 298 K and with r²SCAN's harmonic modes. HSE06's were too high by 0.29 eV for each added O (a root mean square; 49% of their size), which misses our bar of 0.2 eV, DD-PBE0's by 49%, HISS's by 41% and r²SCAN's by 27%. HSE06's changes between metals were off by 17% of the measured changes, within our bar of 50%. HSE06's gap of amorphous InGaZnO₄ is 21% under measured ones, and DD-PBE0's and HISS's are 8 to 9% over."], "members": [{"member": "In:Ga:Zn = 2:1:0, cooled at 10 K/ps", "note": "Over 8 of 8 sites, with a standard error of about 0.16. Hops were searched at 8 sites, which lets a form settle lower.", "r²SCAN": -0.33, "HSE06": -0.41, "DD-PBE0": -0.74, "HISS": -0.8}, {"member": "In:Ga:Zn = 2:1:1, cooled at 10 K/ps", "note": "Over 8 of 8 sites, with a standard error of about 0.14. Hops were searched at 8 sites, which lets a form settle lower.", "r²SCAN": -0.33, "HSE06": -0.42, "DD-PBE0": -0.78, "HISS": -0.79, "HSE06, relaxed": -0.46}, {"member": "In:Ga:Zn = 4:2:3, cooled at 10 K/ps", "note": "Over 6 of 6 sites, with a standard error of about 0.13. Hops were searched at 6 sites, which lets a form settle lower.", "r²SCAN": -0.13, "HSE06": -0.28, "DD-PBE0": -0.64, "HISS": -0.64, "HSE06, relaxed": -0.31}, {"member": "In:Ga:Zn = 2:1:2, cooled at 10 K/ps", "note": "Over 7 of 7 sites, with a standard error of about 0.15. Hops were searched at 7 sites, which lets a form settle lower.", "r²SCAN": -0.14, "HSE06": -0.36, "DD-PBE0": -0.72, "HISS": -0.82, "HSE06, relaxed": -0.38}, {"member": "In:Ga:Zn = 2:1:3, cooled at 10 K/ps", "note": "Over 7 of 7 sites, with a standard error of about 0.13. Hops were searched at 7 sites, which lets a form settle lower.", "r²SCAN": -0.4, "HSE06": -0.61, "DD-PBE0": -0.95, "HISS": -1.07}], "agreement": {"margin": 0.23, "all methods": {"on_each_member's_sign": {"agree": 3, "disagree": 0, "too_close_to_tell": 2}, "on_each_pair's_order": {"agree": 1, "disagree": 0, "too_close_to_tell": 9}}, "HSE06 against r²SCAN": {"on_each_member's_sign": {"agree": 3, "disagree": 0, "too_close_to_tell": 2}, "on_each_pair's_order": {"agree": 2, "disagree": 0, "too_close_to_tell": 8}, "mean_difference": -0.15, "mean_absolute_difference_as_percent_of_the_mean_size": 56.4, "mean_absolute_difference_in_changes_between_members_as_percent_of_their_mean_size": null}, "DD-PBE0 against r²SCAN": {"on_each_member's_sign": {"agree": 3, "disagree": 0, "too_close_to_tell": 2}, "on_each_pair's_order": {"agree": 1, "disagree": 0, "too_close_to_tell": 9}, "mean_difference": -0.5, "mean_absolute_difference_as_percent_of_the_mean_size": 188.0, "mean_absolute_difference_in_changes_between_members_as_percent_of_their_mean_size": null}, "HISS against r²SCAN": {"on_each_member's_sign": {"agree": 3, "disagree": 0, "too_close_to_tell": 2}, "on_each_pair's_order": {"agree": 2, "disagree": 0, "too_close_to_tell": 8}, "mean_difference": -0.558, "mean_absolute_difference_as_percent_of_the_mean_size": 209.8, "mean_absolute_difference_in_changes_between_members_as_percent_of_their_mean_size": null}, "HSE06, relaxed against r²SCAN": {"on_each_member's_sign": {"agree": 1, "disagree": 0, "too_close_to_tell": 2}, "on_each_pair's_order": {"agree": 0, "disagree": 0, "too_close_to_tell": 3}, "mean_difference": -0.183, "mean_absolute_difference_as_percent_of_the_mean_size": null, "mean_absolute_difference_in_changes_between_members_as_percent_of_their_mean_size": null}}}, {"quantity": "the mean over sites of the correlation energy U, which is the second electron's level less the first's, in eV", "methods_and_checks": ["Plane-wave PAW DFT in our DFT code, in periodic amorphous cells of about 72 metal atoms that a learned potential quenched and r²SCAN relaxed. r²SCAN found the structures, and the hybrids are single points there. DD-PBE0 has 1/ε∞ of exact exchange, and HISS is a double range-separated hybrid. Each site is an O that was chosen beside its cell's widest void. \"HSE06, relaxed\" is no single point, but has each structure converged again in HSE06. At each charge DFT relaxed starting structures about the site. Where a first round of those gave a form of the wanted sort, with an even number of electrons, a learned potential proposed more. The lowest form of that sort was taken, which needn't be the lowest in the cell. Where hops were searched, it then settled, step by step, into any lower minimum that it reaches with its charge kept, either over less than 0.2 eV or, if that minimum is no hop away, by a way no higher than its lowest hop. The film wasn't annealed about it. The two added O stay bonded: as a molecule at 0, a superoxide at −1 and a peroxide at −2. Unlike other even forms, the molecule was relaxed with spin, as a triplet, and has to keep at least 1.4 of its spin of 2 on its own atoms. Two separate added O may lie lower, and so may the charge −4, as two oxide ions. The first starts lay within about 3.5 Å of the chosen O, and were followed wherever they relaxed to. No dispersion correction was added, which would lower a molecule's energy in the film. Its turning and rattling are treated as harmonic vibrations, which is crude in a wide void. A formation energy has the Fermi level at the same method's conduction edge, counts O from ½O₂ at rest, and has Kumagai and Oba's correction for a charge's images. A level (q/q′) is the Fermi level at which those charges' lowest forms tie. Unless they say otherwise, levels are counted from the same method's conduction edge in the perfect cell, with its atoms at rest, so a positive one is in the band. The valence edge is that cell's highest filled level, and a level under it means that the holes would rather be in the band. Two charges' forms may lie at different places, and what is calculated from both then includes the energy of that move. A site that has no such form, as one that traps nothing, has no value. Two sites that lead to one form count once. The methods share their sites, so they can agree on a difference that is only the sites' scatter. At 30 sites of ten such defects in three compositions, r²SCAN's search was repeated with up to twice the starts and other random shakes. Of their 55 forms, 51 kept their energy within 0.05 eV. The other four differed by 0.3 to 0.5 eV (20 to 35% of r²SCAN's mean gap), two each way, so a search can miss a lower form. In cells four times as large, relaxed again in r²SCAN at the lower cutoff and with no new search, 55 formation energies moved by 0.13 eV, and 39 levels by 0.12 (root mean squares; both about 9% of that gap). Those of charged added O, of two holes and of two trapped electrons moved by up to 0.5. At the same structures, 16 r²SCAN levels differed in VASP by 0.04 eV, and 47 formation energies by 0.08 (root mean squares; 3 and 6% of that gap). From each method's conduction edge, 27 two-electron levels of added O, and of N, F or Cl in an O's place, lay on average 0.60 eV higher in r²SCAN than in the RPA with G₀W₀'s edge, and 0.42 higher in HSE06 (20 and 14% of G₀W₀'s gap). DD-PBE0's and HISS's differed from the RPA's by 2 and 4% of it (root mean squares). No energy or level of this defect in an amorphous film was compared with a measurement, so those and their trends with composition are unchecked. We found no sound measured energy of a peroxide of In, Ga or Zn. In crystals, the enthalpies of making Li₂O₂, SrO₂ and BaO₂ from their metals' oxides and O₂ were compared with measured ones, at 298 K and with r²SCAN's harmonic modes. HSE06's were too high by 0.29 eV for each added O (a root mean square; 49% of their size), which misses our bar of 0.2 eV, DD-PBE0's by 49%, HISS's by 41% and r²SCAN's by 27%. HSE06's changes between metals were off by 17% of the measured changes, within our bar of 50%. HSE06's gap of amorphous InGaZnO₄ is 21% under measured ones, and DD-PBE0's and HISS's are 8 to 9% over."], "members": [{"member": "In:Ga:Zn = 2:1:0, cooled at 10 K/ps", "note": "Over 8 of 8 sites, with a standard error of about 0.19. Hops were searched at 8 sites, which lets a form settle lower.", "r²SCAN": 0.21, "HSE06": 0.4, "DD-PBE0": 0.41, "HISS": 0.54}, {"member": "In:Ga:Zn = 2:1:1, cooled at 10 K/ps", "note": "Over 8 of 8 sites, with a standard error of about 0.16. Hops were searched at 8 sites, which lets a form settle lower.", "r²SCAN": 0.04, "HSE06": 0.14, "DD-PBE0": 0.15, "HISS": 0.21, "HSE06, relaxed": 0.13}, {"member": "In:Ga:Zn = 4:2:3, cooled at 10 K/ps", "note": "Over 6 of 6 sites, with a standard error of about 0.07. Hops were searched at 6 sites, which lets a form settle lower.", "r²SCAN": 0.39, "HSE06": 0.53, "DD-PBE0": 0.55, "HISS": 0.69, "HSE06, relaxed": 0.5}, {"member": "In:Ga:Zn = 2:1:2, cooled at 10 K/ps", "note": "Over 6 of 7 sites, with a standard error of about 0.17. Hops were searched at 7 sites, which lets a form settle lower.", "r²SCAN": 0.15, "HSE06": 0.13, "DD-PBE0": 0.13, "HISS": 0.1, "HSE06, relaxed": 0.12}, {"member": "In:Ga:Zn = 2:1:3, cooled at 10 K/ps", "note": "Over 7 of 7 sites, with a standard error of about 0.14. Hops were searched at 7 sites, which lets a form settle lower.", "r²SCAN": -0.01, "HSE06": 0.12, "DD-PBE0": 0.13, "HISS": 0.19}], "agreement": {"margin": 0.27, "all methods": {"on_each_member's_sign": {"agree": 1, "disagree": 0, "too_close_to_tell": 4}, "on_each_pair's_order": {"agree": 2, "disagree": 0, "too_close_to_tell": 8}}, "HSE06 against r²SCAN": {"on_each_member's_sign": {"agree": 1, "disagree": 0, "too_close_to_tell": 4}, "on_each_pair's_order": {"agree": 2, "disagree": 0, "too_close_to_tell": 8}, "mean_difference": 0.108, "mean_absolute_difference_as_percent_of_the_mean_size": null, "mean_absolute_difference_in_changes_between_members_as_percent_of_their_mean_size": null}, "DD-PBE0 against r²SCAN": {"on_each_member's_sign": {"agree": 1, "disagree": 0, "too_close_to_tell": 4}, "on_each_pair's_order": {"agree": 2, "disagree": 0, "too_close_to_tell": 8}, "mean_difference": 0.118, "mean_absolute_difference_as_percent_of_the_mean_size": null, "mean_absolute_difference_in_changes_between_members_as_percent_of_their_mean_size": null}, "HISS against r²SCAN": {"on_each_member's_sign": {"agree": 1, "disagree": 0, "too_close_to_tell": 4}, "on_each_pair's_order": {"agree": 2, "disagree": 0, "too_close_to_tell": 8}, "mean_difference": 0.19, "mean_absolute_difference_as_percent_of_the_mean_size": null, "mean_absolute_difference_in_changes_between_members_as_percent_of_their_mean_size": null}, "HSE06, relaxed against r²SCAN": {"on_each_member's_sign": {"agree": 1, "disagree": 0, "too_close_to_tell": 2}, "on_each_pair's_order": {"agree": 1, "disagree": 0, "too_close_to_tell": 2}, "mean_difference": 0.0567, "mean_absolute_difference_as_percent_of_the_mean_size": null, "mean_absolute_difference_in_changes_between_members_as_percent_of_their_mean_size": null}}}, {"quantity": "the mean over sites of the formation energy at charge 0, in eV", "methods_and_checks": ["Plane-wave PAW DFT in our DFT code, in periodic amorphous cells of about 72 metal atoms that a learned potential quenched and r²SCAN relaxed. r²SCAN found the structures, and the hybrids are single points there. DD-PBE0 has 1/ε∞ of exact exchange, and HISS is a double range-separated hybrid. Each site is an O that was chosen beside its cell's widest void. \"HSE06, relaxed\" is no single point, but has each structure converged again in HSE06. At each charge DFT relaxed starting structures about the site. Where a first round of those gave a form of the wanted sort, with an even number of electrons, a learned potential proposed more. The lowest form of that sort was taken, which needn't be the lowest in the cell. Where hops were searched, it then settled, step by step, into any lower minimum that it reaches with its charge kept, either over less than 0.2 eV or, if that minimum is no hop away, by a way no higher than its lowest hop. The film wasn't annealed about it. The two added O stay bonded: as a molecule at 0, a superoxide at −1 and a peroxide at −2. Unlike other even forms, the molecule was relaxed with spin, as a triplet, and has to keep at least 1.4 of its spin of 2 on its own atoms. Two separate added O may lie lower, and so may the charge −4, as two oxide ions. The first starts lay within about 3.5 Å of the chosen O, and were followed wherever they relaxed to. No dispersion correction was added, which would lower a molecule's energy in the film. Its turning and rattling are treated as harmonic vibrations, which is crude in a wide void. A formation energy has the Fermi level at the same method's conduction edge, counts O from ½O₂ at rest, and has Kumagai and Oba's correction for a charge's images. A level (q/q′) is the Fermi level at which those charges' lowest forms tie. Unless they say otherwise, levels are counted from the same method's conduction edge in the perfect cell, with its atoms at rest, so a positive one is in the band. The valence edge is that cell's highest filled level, and a level under it means that the holes would rather be in the band. Two charges' forms may lie at different places, and what is calculated from both then includes the energy of that move. A site that has no such form, as one that traps nothing, has no value. Two sites that lead to one form count once. The methods share their sites, so they can agree on a difference that is only the sites' scatter. At 30 sites of ten such defects in three compositions, r²SCAN's search was repeated with up to twice the starts and other random shakes. Of their 55 forms, 51 kept their energy within 0.05 eV. The other four differed by 0.3 to 0.5 eV (20 to 35% of r²SCAN's mean gap), two each way, so a search can miss a lower form. In cells four times as large, relaxed again in r²SCAN at the lower cutoff and with no new search, 55 formation energies moved by 0.13 eV, and 39 levels by 0.12 (root mean squares; both about 9% of that gap). Those of charged added O, of two holes and of two trapped electrons moved by up to 0.5. At the same structures, 16 r²SCAN levels differed in VASP by 0.04 eV, and 47 formation energies by 0.08 (root mean squares; 3 and 6% of that gap). From each method's conduction edge, 27 two-electron levels of added O, and of N, F or Cl in an O's place, lay on average 0.60 eV higher in r²SCAN than in the RPA with G₀W₀'s edge, and 0.42 higher in HSE06 (20 and 14% of G₀W₀'s gap). DD-PBE0's and HISS's differed from the RPA's by 2 and 4% of it (root mean squares). No energy or level of this defect in an amorphous film was compared with a measurement, so those and their trends with composition are unchecked. We found no sound measured energy of a peroxide of In, Ga or Zn. In crystals, the enthalpies of making Li₂O₂, SrO₂ and BaO₂ from their metals' oxides and O₂ were compared with measured ones, at 298 K and with r²SCAN's harmonic modes. HSE06's were too high by 0.29 eV for each added O (a root mean square; 49% of their size), which misses our bar of 0.2 eV, DD-PBE0's by 49%, HISS's by 41% and r²SCAN's by 27%. HSE06's changes between metals were off by 17% of the measured changes, within our bar of 50%. HSE06's gap of amorphous InGaZnO₄ is 21% under measured ones, and DD-PBE0's and HISS's are 8 to 9% over."], "members": [{"member": "In:Ga:Zn = 2:1:0, cooled at 10 K/ps", "note": "Over 7 of 8 sites, with a standard error of about 0.23. Hops were searched at 8 sites, which lets a form settle lower.", "r²SCAN": 1.14, "HSE06": 1.59, "DD-PBE0": 1.57, "HISS": 1.43, "HSE06, relaxed": 1.58}, {"member": "In:Ga:Zn = 2:1:1, cooled at 10 K/ps", "note": "Over 8 of 8 sites, with a standard error of about 0.18. Hops were searched at 8 sites, which lets a form settle lower.", "r²SCAN": 0.62, "HSE06": 1.06, "DD-PBE0": 1.04, "HISS": 0.97, "HSE06, relaxed": 1.04}, {"member": "In:Ga:Zn = 4:2:3, cooled at 10 K/ps", "note": "Over 6 of 6 sites, with a standard error of about 0.14. Hops were searched at 6 sites, which lets a form settle lower.", "r²SCAN": 0.86, "HSE06": 1.41, "DD-PBE0": 1.4, "HISS": 1.4, "HSE06, relaxed": 1.38}, {"member": "In:Ga:Zn = 2:1:2, cooled at 10 K/ps", "note": "Over 6 of 7 sites, with a standard error of about 0.16. Hops were searched at 7 sites, which lets a form settle lower.", "r²SCAN": 0.67, "HSE06": 1.16, "DD-PBE0": 1.14, "HISS": 1.08, "HSE06, relaxed": 1.13}, {"member": "In:Ga:Zn = 2:1:3, cooled at 10 K/ps", "note": "Over 7 of 7 sites, with a standard error of about 0.21. Hops were searched at 7 sites, which lets a form settle lower.", "r²SCAN": 0.99, "HSE06": 1.61, "DD-PBE0": 1.6, "HISS": 1.6, "HSE06, relaxed": 1.56}], "agreement": {"margin": 0.33, "all methods": {"on_each_member's_sign": {"agree": 5, "disagree": 0}, "on_each_pair's_order": {"agree": 3, "disagree": 0, "too_close_to_tell": 7}}, "HSE06 against r²SCAN": {"on_each_member's_sign": {"agree": 5, "disagree": 0}, "on_each_pair's_order": {"agree": 3, "disagree": 0, "too_close_to_tell": 7}, "mean_difference": 0.51, "mean_absolute_difference_as_percent_of_the_mean_size": 59.6, "mean_absolute_difference_in_changes_between_members_as_percent_of_their_mean_size": null}, "DD-PBE0 against r²SCAN": {"on_each_member's_sign": {"agree": 5, "disagree": 0}, "on_each_pair's_order": {"agree": 3, "disagree": 0, "too_close_to_tell": 7}, "mean_difference": 0.494, "mean_absolute_difference_as_percent_of_the_mean_size": 57.7, "mean_absolute_difference_in_changes_between_members_as_percent_of_their_mean_size": null}, "HISS against r²SCAN": {"on_each_member's_sign": {"agree": 5, "disagree": 0}, "on_each_pair's_order": {"agree": 3, "disagree": 0, "too_close_to_tell": 7}, "mean_difference": 0.44, "mean_absolute_difference_as_percent_of_the_mean_size": 51.4, "mean_absolute_difference_in_changes_between_members_as_percent_of_their_mean_size": null}, "HSE06, relaxed against r²SCAN": {"on_each_member's_sign": {"agree": 5, "disagree": 0}, "on_each_pair's_order": {"agree": 3, "disagree": 0, "too_close_to_tell": 7}, "mean_difference": 0.482, "mean_absolute_difference_as_percent_of_the_mean_size": 56.3, "mean_absolute_difference_in_changes_between_members_as_percent_of_their_mean_size": null}}}, {"quantity": "the mean over sites of the formation energy at charge −1, in eV", "methods_and_checks": ["Plane-wave PAW DFT in our DFT code, in periodic amorphous cells of about 72 metal atoms that a learned potential quenched and r²SCAN relaxed. r²SCAN found the structures, and the hybrids are single points there. DD-PBE0 has 1/ε∞ of exact exchange, and HISS is a double range-separated hybrid. Each site is an O that was chosen beside its cell's widest void. \"HSE06, relaxed\" is no single point, but has each structure converged again in HSE06. At each charge DFT relaxed starting structures about the site. Where a first round of those gave a form of the wanted sort, with an even number of electrons, a learned potential proposed more. The lowest form of that sort was taken, which needn't be the lowest in the cell. Where hops were searched, it then settled, step by step, into any lower minimum that it reaches with its charge kept, either over less than 0.2 eV or, if that minimum is no hop away, by a way no higher than its lowest hop. The film wasn't annealed about it. The two added O stay bonded: as a molecule at 0, a superoxide at −1 and a peroxide at −2. Unlike other even forms, the molecule was relaxed with spin, as a triplet, and has to keep at least 1.4 of its spin of 2 on its own atoms. Two separate added O may lie lower, and so may the charge −4, as two oxide ions. The first starts lay within about 3.5 Å of the chosen O, and were followed wherever they relaxed to. No dispersion correction was added, which would lower a molecule's energy in the film. Its turning and rattling are treated as harmonic vibrations, which is crude in a wide void. A formation energy has the Fermi level at the same method's conduction edge, counts O from ½O₂ at rest, and has Kumagai and Oba's correction for a charge's images. A level (q/q′) is the Fermi level at which those charges' lowest forms tie. Unless they say otherwise, levels are counted from the same method's conduction edge in the perfect cell, with its atoms at rest, so a positive one is in the band. The valence edge is that cell's highest filled level, and a level under it means that the holes would rather be in the band. Two charges' forms may lie at different places, and what is calculated from both then includes the energy of that move. A site that has no such form, as one that traps nothing, has no value. Two sites that lead to one form count once. The methods share their sites, so they can agree on a difference that is only the sites' scatter. At 30 sites of ten such defects in three compositions, r²SCAN's search was repeated with up to twice the starts and other random shakes. Of their 55 forms, 51 kept their energy within 0.05 eV. The other four differed by 0.3 to 0.5 eV (20 to 35% of r²SCAN's mean gap), two each way, so a search can miss a lower form. In cells four times as large, relaxed again in r²SCAN at the lower cutoff and with no new search, 55 formation energies moved by 0.13 eV, and 39 levels by 0.12 (root mean squares; both about 9% of that gap). Those of charged added O, of two holes and of two trapped electrons moved by up to 0.5. At the same structures, 16 r²SCAN levels differed in VASP by 0.04 eV, and 47 formation energies by 0.08 (root mean squares; 3 and 6% of that gap). From each method's conduction edge, 27 two-electron levels of added O, and of N, F or Cl in an O's place, lay on average 0.60 eV higher in r²SCAN than in the RPA with G₀W₀'s edge, and 0.42 higher in HSE06 (20 and 14% of G₀W₀'s gap). DD-PBE0's and HISS's differed from the RPA's by 2 and 4% of it (root mean squares). No energy or level of this defect in an amorphous film was compared with a measurement, so those and their trends with composition are unchecked. We found no sound measured energy of a peroxide of In, Ga or Zn. In crystals, the enthalpies of making Li₂O₂, SrO₂ and BaO₂ from their metals' oxides and O₂ were compared with measured ones, at 298 K and with r²SCAN's harmonic modes. HSE06's were too high by 0.29 eV for each added O (a root mean square; 49% of their size), which misses our bar of 0.2 eV, DD-PBE0's by 49%, HISS's by 41% and r²SCAN's by 27%. HSE06's changes between metals were off by 17% of the measured changes, within our bar of 50%. HSE06's gap of amorphous InGaZnO₄ is 21% under measured ones, and DD-PBE0's and HISS's are 8 to 9% over."], "members": [{"member": "In:Ga:Zn = 2:1:0, cooled at 10 K/ps", "note": "Over 7 of 8 sites, with a standard error of about 0.18. Hops were searched at 8 sites, which lets a form settle lower.", "r²SCAN": 0.53, "HSE06": 0.72, "DD-PBE0": 0.35, "HISS": 0.02, "HSE06, relaxed": 0.69}, {"member": "In:Ga:Zn = 2:1:1, cooled at 10 K/ps", "note": "Over 8 of 8 sites, with a standard error of about 0.11. Hops were searched at 8 sites, which lets a form settle lower.", "r²SCAN": 0.24, "HSE06": 0.5, "DD-PBE0": 0.11, "HISS": -0.04, "HSE06, relaxed": 0.45}, {"member": "In:Ga:Zn = 4:2:3, cooled at 10 K/ps", "note": "Over 6 of 6 sites, with a standard error of about 0.20. Hops were searched at 6 sites, which lets a form settle lower.", "r²SCAN": 0.34, "HSE06": 0.61, "DD-PBE0": 0.22, "HISS": 0.07, "HSE06, relaxed": 0.56}, {"member": "In:Ga:Zn = 2:1:2, cooled at 10 K/ps", "note": "Over 7 of 7 sites, with a standard error of about 0.14. Hops were searched at 7 sites, which lets a form settle lower.", "r²SCAN": 0.31, "HSE06": 0.6, "DD-PBE0": 0.22, "HISS": 0.11, "HSE06, relaxed": 0.54}, {"member": "In:Ga:Zn = 2:1:3, cooled at 10 K/ps", "note": "Over 7 of 7 sites, with a standard error of about 0.13. Hops were searched at 7 sites, which lets a form settle lower.", "r²SCAN": 0.6, "HSE06": 0.89, "DD-PBE0": 0.52, "HISS": 0.35}], "agreement": {"margin": 0.28, "all methods": {"on_each_member's_sign": {"agree": 1, "disagree": 0, "too_close_to_tell": 4}, "on_each_pair's_order": {"agree": 1, "disagree": 0, "too_close_to_tell": 9}}, "HSE06 against r²SCAN": {"on_each_member's_sign": {"agree": 4, "disagree": 0, "too_close_to_tell": 1}, "on_each_pair's_order": {"agree": 2, "disagree": 0, "too_close_to_tell": 8}, "mean_difference": 0.26, "mean_absolute_difference_as_percent_of_the_mean_size": 64.4, "mean_absolute_difference_in_changes_between_members_as_percent_of_their_mean_size": null}, "DD-PBE0 against r²SCAN": {"on_each_member's_sign": {"agree": 2, "disagree": 0, "too_close_to_tell": 3}, "on_each_pair's_order": {"agree": 2, "disagree": 0, "too_close_to_tell": 8}, "mean_difference": -0.12, "mean_absolute_difference_as_percent_of_the_mean_size": 29.7, "mean_absolute_difference_in_changes_between_members_as_percent_of_their_mean_size": null}, "HISS against r²SCAN": {"on_each_member's_sign": {"agree": 1, "disagree": 0, "too_close_to_tell": 4}, "on_each_pair's_order": {"agree": 1, "disagree": 0, "too_close_to_tell": 9}, "mean_difference": -0.302, "mean_absolute_difference_as_percent_of_the_mean_size": 74.8, "mean_absolute_difference_in_changes_between_members_as_percent_of_their_mean_size": null}, "HSE06, relaxed against r²SCAN": {"on_each_member's_sign": {"agree": 3, "disagree": 0, "too_close_to_tell": 1}, "on_each_pair's_order": {"agree": 0, "disagree": 0, "too_close_to_tell": 6}, "mean_difference": 0.205, "mean_absolute_difference_as_percent_of_the_mean_size": 57.7, "mean_absolute_difference_in_changes_between_members_as_percent_of_their_mean_size": null}}}, {"quantity": "the mean over sites of the formation energy at charge −2, in eV", "methods_and_checks": ["Plane-wave PAW DFT in our DFT code, in periodic amorphous cells of about 72 metal atoms that a learned potential quenched and r²SCAN relaxed. r²SCAN found the structures, and the hybrids are single points there. DD-PBE0 has 1/ε∞ of exact exchange, and HISS is a double range-separated hybrid. Each site is an O that was chosen beside its cell's widest void. \"HSE06, relaxed\" is no single point, but has each structure converged again in HSE06. At each charge DFT relaxed starting structures about the site. Where a first round of those gave a form of the wanted sort, with an even number of electrons, a learned potential proposed more. The lowest form of that sort was taken, which needn't be the lowest in the cell. Where hops were searched, it then settled, step by step, into any lower minimum that it reaches with its charge kept, either over less than 0.2 eV or, if that minimum is no hop away, by a way no higher than its lowest hop. The film wasn't annealed about it. The two added O stay bonded: as a molecule at 0, a superoxide at −1 and a peroxide at −2. Unlike other even forms, the molecule was relaxed with spin, as a triplet, and has to keep at least 1.4 of its spin of 2 on its own atoms. Two separate added O may lie lower, and so may the charge −4, as two oxide ions. The first starts lay within about 3.5 Å of the chosen O, and were followed wherever they relaxed to. No dispersion correction was added, which would lower a molecule's energy in the film. Its turning and rattling are treated as harmonic vibrations, which is crude in a wide void. A formation energy has the Fermi level at the same method's conduction edge, counts O from ½O₂ at rest, and has Kumagai and Oba's correction for a charge's images. A level (q/q′) is the Fermi level at which those charges' lowest forms tie. Unless they say otherwise, levels are counted from the same method's conduction edge in the perfect cell, with its atoms at rest, so a positive one is in the band. The valence edge is that cell's highest filled level, and a level under it means that the holes would rather be in the band. Two charges' forms may lie at different places, and what is calculated from both then includes the energy of that move. A site that has no such form, as one that traps nothing, has no value. Two sites that lead to one form count once. The methods share their sites, so they can agree on a difference that is only the sites' scatter. At 30 sites of ten such defects in three compositions, r²SCAN's search was repeated with up to twice the starts and other random shakes. Of their 55 forms, 51 kept their energy within 0.05 eV. The other four differed by 0.3 to 0.5 eV (20 to 35% of r²SCAN's mean gap), two each way, so a search can miss a lower form. In cells four times as large, relaxed again in r²SCAN at the lower cutoff and with no new search, 55 formation energies moved by 0.13 eV, and 39 levels by 0.12 (root mean squares; both about 9% of that gap). Those of charged added O, of two holes and of two trapped electrons moved by up to 0.5. At the same structures, 16 r²SCAN levels differed in VASP by 0.04 eV, and 47 formation energies by 0.08 (root mean squares; 3 and 6% of that gap). From each method's conduction edge, 27 two-electron levels of added O, and of N, F or Cl in an O's place, lay on average 0.60 eV higher in r²SCAN than in the RPA with G₀W₀'s edge, and 0.42 higher in HSE06 (20 and 14% of G₀W₀'s gap). DD-PBE0's and HISS's differed from the RPA's by 2 and 4% of it (root mean squares). No energy or level of this defect in an amorphous film was compared with a measurement, so those and their trends with composition are unchecked. We found no sound measured energy of a peroxide of In, Ga or Zn. In crystals, the enthalpies of making Li₂O₂, SrO₂ and BaO₂ from their metals' oxides and O₂ were compared with measured ones, at 298 K and with r²SCAN's harmonic modes. HSE06's were too high by 0.29 eV for each added O (a root mean square; 49% of their size), which misses our bar of 0.2 eV, DD-PBE0's by 49%, HISS's by 41% and r²SCAN's by 27%. HSE06's changes between metals were off by 17% of the measured changes, within our bar of 50%. HSE06's gap of amorphous InGaZnO₄ is 21% under measured ones, and DD-PBE0's and HISS's are 8 to 9% over."], "members": [{"member": "In:Ga:Zn = 2:1:0, cooled at 10 K/ps", "note": "Over 7 of 8 sites, with a standard error of about 0.25. Hops were searched at 8 sites, which lets a form settle lower.", "r²SCAN": 0.23, "HSE06": 0.34, "DD-PBE0": -0.36, "HISS": -0.75, "HSE06, relaxed": 0.28}, {"member": "In:Ga:Zn = 2:1:1, cooled at 10 K/ps", "note": "Over 8 of 8 sites, with a standard error of about 0.12. Hops were searched at 8 sites, which lets a form settle lower.", "r²SCAN": -0.09, "HSE06": 0.08, "DD-PBE0": -0.67, "HISS": -0.83, "HSE06, relaxed": -0.01}, {"member": "In:Ga:Zn = 4:2:3, cooled at 10 K/ps", "note": "Over 6 of 6 sites, with a standard error of about 0.30. Hops were searched at 6 sites, which lets a form settle lower.", "r²SCAN": 0.2, "HSE06": 0.33, "DD-PBE0": -0.42, "HISS": -0.56, "HSE06, relaxed": 0.24}, {"member": "In:Ga:Zn = 2:1:2, cooled at 10 K/ps", "note": "Over 7 of 7 sites, with a standard error of about 0.13. Hops were searched at 7 sites, which lets a form settle lower.", "r²SCAN": 0.17, "HSE06": 0.24, "DD-PBE0": -0.5, "HISS": -0.71, "HSE06, relaxed": 0.16}, {"member": "In:Ga:Zn = 2:1:3, cooled at 10 K/ps", "note": "Over 7 of 7 sites, with a standard error of about 0.12. Hops were searched at 7 sites, which lets a form settle lower.", "r²SCAN": 0.21, "HSE06": 0.28, "DD-PBE0": -0.43, "HISS": -0.72, "HSE06, relaxed": 0.2}], "agreement": {"margin": 0.42, "all methods": {"on_each_member's_sign": {"agree": 0, "disagree": 0, "too_close_to_tell": 5}, "on_each_pair's_order": {"agree": 0, "disagree": 0, "too_close_to_tell": 10}}, "HSE06 against r²SCAN": {"on_each_member's_sign": {"agree": 0, "disagree": 0, "too_close_to_tell": 5}, "on_each_pair's_order": {"agree": 0, "disagree": 0, "too_close_to_tell": 10}, "mean_difference": 0.11, "mean_absolute_difference_as_percent_of_the_mean_size": null, "mean_absolute_difference_in_changes_between_members_as_percent_of_their_mean_size": null}, "DD-PBE0 against r²SCAN": {"on_each_member's_sign": {"agree": 0, "disagree": 0, "too_close_to_tell": 5}, "on_each_pair's_order": {"agree": 0, "disagree": 0, "too_close_to_tell": 10}, "mean_difference": -0.62, "mean_absolute_difference_as_percent_of_the_mean_size": null, "mean_absolute_difference_in_changes_between_members_as_percent_of_their_mean_size": null}, "HISS against r²SCAN": {"on_each_member's_sign": {"agree": 0, "disagree": 0, "too_close_to_tell": 5}, "on_each_pair's_order": {"agree": 0, "disagree": 0, "too_close_to_tell": 10}, "mean_difference": -0.858, "mean_absolute_difference_as_percent_of_the_mean_size": null, "mean_absolute_difference_in_changes_between_members_as_percent_of_their_mean_size": null}, "HSE06, relaxed against r²SCAN": {"on_each_member's_sign": {"agree": 0, "disagree": 0, "too_close_to_tell": 5}, "on_each_pair's_order": {"agree": 0, "disagree": 0, "too_close_to_tell": 10}, "mean_difference": 0.03, "mean_absolute_difference_as_percent_of_the_mean_size": null, "mean_absolute_difference_in_changes_between_members_as_percent_of_their_mean_size": null}}}, {"quantity": "the mean over sites of the barrier of the lowest hop found at charge 0 (O₂ moves to another place), in eV", "methods_and_checks": ["Plane-wave PAW DFT in our DFT code, in periodic amorphous cells of about 72 metal atoms that a learned potential quenched and r²SCAN relaxed. r²SCAN found the structures, and the hybrids are single points there. DD-PBE0 has 1/ε∞ of exact exchange, and HISS is a double range-separated hybrid. Each site is an O that was chosen beside its cell's widest void. \"HSE06, relaxed\" is no single point, but has each structure converged again in HSE06. At each charge DFT relaxed starting structures about the site. Where a first round of those gave a form of the wanted sort, with an even number of electrons, a learned potential proposed more. The lowest form of that sort was taken, which needn't be the lowest in the cell. Where hops were searched, it then settled, step by step, into any lower minimum that it reaches with its charge kept, either over less than 0.2 eV or, if that minimum is no hop away, by a way no higher than its lowest hop. The film wasn't annealed about it. The two added O stay bonded: as a molecule at 0, a superoxide at −1 and a peroxide at −2. Unlike other even forms, the molecule was relaxed with spin, as a triplet, and has to keep at least 1.4 of its spin of 2 on its own atoms. Two separate added O may lie lower, and so may the charge −4, as two oxide ions. The first starts lay within about 3.5 Å of the chosen O, and were followed wherever they relaxed to. No dispersion correction was added, which would lower a molecule's energy in the film. Its turning and rattling are treated as harmonic vibrations, which is crude in a wide void. A hop moves the defect by over 1.5 Å, or changes which anions are bonded to each other. It keeps its charge all the way, and in r²SCAN has a barrier back of at least 0.15 eV. Ways on which the charge leaves for a band weren't aimed at, and don't count. A hop may only cross the void that it's in, and leaving that can take several times as much, so the lowest doesn't show how mobile it is. It starts beside its cell's widest void, so the barriers to leaving that are probably higher than those between narrower places. Only the triplet's moves to other voids were aimed at, and at most sites only to those in which the molecule has at least 1.6 of its spin. That shuts out narrow voids, and any where it shares its spin with the film's O. A way counts if it keeps 1.4 at every minimum, though it may have less at a saddle. Splitting, or bonding to the film's O as a singlet, may be easier. A hop's barrier is r²SCAN's highest saddle over the start, with no zero-point energy or correction for images. Where it has several, those within 0.1 eV of that one were tested too, and some lower ones, as where its prefactor is large. Its rate adds the waiting time over any of them that lengthens the wait by a quarter or more in some method. An untested one may still be the slowest. A rate is along that one way, and counts no time in any minimum but the start. A hop's end may fall further. A single hop may be undone, so these aren't the activation energies of diffusion. A hop is a site's lowest of its sort in r²SCAN, even where the defect would sooner ionise. A site has no value where none of that sort was converged, and may have none where its search suggests a lower one, so those that have one needn't be typical. Nor has it one in a method in which the hop is shallow, with a filled level at its start or a counted saddle over the conduction edge or within 0.3 eV of it. Of a site's hops that end with the same sort of bonds among anions, only the lowest counts, and none does where a lower way was left unjoined. Two sites that lead to one form and hop count once. The methods share their sites, so they can agree on a difference that is only the sites' scatter. At 14 sites of seven such defects in two compositions, r²SCAN's search was repeated with about twice the starts and paths. Two, of F and Cl in an O's place, found lower starts and hadn't ended. Of the others' 14 lowest barriers, eight stayed within 0.05 eV, and six fell, by 3 to 23%, so a lower hop is often missed. Converged again in cells four times as large, in r²SCAN at the lower cutoff, 13 barriers moved by 0.06 eV (root mean square; 4% of their mean), and one of them by about 20%. Another, which moves 26 atoms, didn't converge there. At the same structures, 94 r²SCAN barriers, none of them O₂'s, differed in VASP by 0.05 eV (root mean square; 4% of their mean), and the oxide ion's by 9%. Against the RPA at the same structures, 131 barriers of F, Cl, N₂ and the oxide ion differed by 8% in r²SCAN, 4% in HSE06, 5% in DD-PBE0 and 14% in HISS (root mean squares, over their mean of 1.3 eV). These defects' prefactors weren't tested, and nor was the harmonic approximation. We know of no measured barrier or rate that is surely this defect's, so these values are unchecked."], "members": [{"member": "In:Ga:Zn = 2:1:1, cooled at 10 K/ps", "note": "Over 5 of 8 sites, with a standard error of about 0.37. Those that have it needn't be typical. At 5 of them, in some method and with electrons at the conduction edge, the defect may sooner change its charge.", "r²SCAN": 1.05, "HSE06": 1.08, "DD-PBE0": 1.08, "HISS": 1.11, "HSE06, relaxed": 1.06}, {"member": "In:Ga:Zn = 2:1:2, cooled at 10 K/ps", "note": "Over 4 of 7 sites, with a standard error of about 0.33. Those that have it needn't be typical. At 4 of them, in some method and with electrons at the conduction edge, the defect may sooner change its charge.", "r²SCAN": 1.21, "HSE06": 1.31, "DD-PBE0": 1.31, "HISS": 1.35}], "agreement": {"margin": 0.52, "all methods": {"on_each_member's_sign": {"agree": 2, "disagree": 0}, "on_each_pair's_order": {"agree": 0, "disagree": 0, "too_close_to_tell": 1}}, "HSE06 against r²SCAN": {"on_each_member's_sign": {"agree": 2, "disagree": 0}, "on_each_pair's_order": {"agree": 0, "disagree": 0, "too_close_to_tell": 1}, "mean_difference": 0.065, "mean_absolute_difference_as_percent_of_the_mean_size": 5.8, "mean_absolute_difference_in_changes_between_members_as_percent_of_their_mean_size": null}, "DD-PBE0 against r²SCAN": {"on_each_member's_sign": {"agree": 2, "disagree": 0}, "on_each_pair's_order": {"agree": 0, "disagree": 0, "too_close_to_tell": 1}, "mean_difference": 0.065, "mean_absolute_difference_as_percent_of_the_mean_size": 5.8, "mean_absolute_difference_in_changes_between_members_as_percent_of_their_mean_size": null}, "HISS against r²SCAN": {"on_each_member's_sign": {"agree": 2, "disagree": 0}, "on_each_pair's_order": {"agree": 0, "disagree": 0, "too_close_to_tell": 1}, "mean_difference": 0.1, "mean_absolute_difference_as_percent_of_the_mean_size": 8.8, "mean_absolute_difference_in_changes_between_members_as_percent_of_their_mean_size": null}}}, {"quantity": "the mean over sites of log10 of the rate per second of the lowest hop found at charge 0 (O₂ moves to another place), at 400 °C", "methods_and_checks": ["Plane-wave PAW DFT in our DFT code, in periodic amorphous cells of about 72 metal atoms that a learned potential quenched and r²SCAN relaxed. r²SCAN found the structures, and the hybrids are single points there. DD-PBE0 has 1/ε∞ of exact exchange, and HISS is a double range-separated hybrid. Each site is an O that was chosen beside its cell's widest void. \"HSE06, relaxed\" is no single point, but has each structure converged again in HSE06. At each charge DFT relaxed starting structures about the site. Where a first round of those gave a form of the wanted sort, with an even number of electrons, a learned potential proposed more. The lowest form of that sort was taken, which needn't be the lowest in the cell. Where hops were searched, it then settled, step by step, into any lower minimum that it reaches with its charge kept, either over less than 0.2 eV or, if that minimum is no hop away, by a way no higher than its lowest hop. The film wasn't annealed about it. The two added O stay bonded: as a molecule at 0, a superoxide at −1 and a peroxide at −2. Unlike other even forms, the molecule was relaxed with spin, as a triplet, and has to keep at least 1.4 of its spin of 2 on its own atoms. Two separate added O may lie lower, and so may the charge −4, as two oxide ions. The first starts lay within about 3.5 Å of the chosen O, and were followed wherever they relaxed to. No dispersion correction was added, which would lower a molecule's energy in the film. Its turning and rattling are treated as harmonic vibrations, which is crude in a wide void. A hop moves the defect by over 1.5 Å, or changes which anions are bonded to each other. It keeps its charge all the way, and in r²SCAN has a barrier back of at least 0.15 eV. Ways on which the charge leaves for a band weren't aimed at, and don't count. A hop may only cross the void that it's in, and leaving that can take several times as much, so the lowest doesn't show how mobile it is. It starts beside its cell's widest void, so the barriers to leaving that are probably higher than those between narrower places. Only the triplet's moves to other voids were aimed at, and at most sites only to those in which the molecule has at least 1.6 of its spin. That shuts out narrow voids, and any where it shares its spin with the film's O. A way counts if it keeps 1.4 at every minimum, though it may have less at a saddle. Splitting, or bonding to the film's O as a singlet, may be easier. A hop's barrier is r²SCAN's highest saddle over the start, with no zero-point energy or correction for images. Where it has several, those within 0.1 eV of that one were tested too, and some lower ones, as where its prefactor is large. Its rate adds the waiting time over any of them that lengthens the wait by a quarter or more in some method. An untested one may still be the slowest. A rate is along that one way, and counts no time in any minimum but the start. A hop's end may fall further. A single hop may be undone, so these aren't the activation energies of diffusion. A hop is a site's lowest of its sort in r²SCAN, even where the defect would sooner ionise. A site has no value where none of that sort was converged, and may have none where its search suggests a lower one, so those that have one needn't be typical. Nor has it one in a method in which the hop is shallow, with a filled level at its start or a counted saddle over the conduction edge or within 0.3 eV of it. Of a site's hops that end with the same sort of bonds among anions, only the lowest counts, and none does where a lower way was left unjoined. Rates are from harmonic transition-state theory with quantum modes and no thermal expansion, times Skodje and Truhlar's tunnelling factor for a parabolic barrier. A prefactor is one saddle's rate divided by exp(−barrier/kT), so it includes the zero-point energy, which the barrier leaves out. Every method's rate has r²SCAN's prefactor, in which any other mode within 15 cm⁻¹ of zero counts as 15. Two sites that lead to one form and hop count once. The methods share their sites, so they can agree on a difference that is only the sites' scatter. At 14 sites of seven such defects in two compositions, r²SCAN's search was repeated with about twice the starts and paths. Two, of F and Cl in an O's place, found lower starts and hadn't ended. Of the others' 14 lowest barriers, eight stayed within 0.05 eV, and six fell, by 3 to 23%, so a lower hop is often missed. Converged again in cells four times as large, in r²SCAN at the lower cutoff, 13 barriers moved by 0.06 eV (root mean square; 4% of their mean), and one of them by about 20%. Another, which moves 26 atoms, didn't converge there. At the same structures, 94 r²SCAN barriers, none of them O₂'s, differed in VASP by 0.05 eV (root mean square; 4% of their mean), and the oxide ion's by 9%. Against the RPA at the same structures, 131 barriers of F, Cl, N₂ and the oxide ion differed by 8% in r²SCAN, 4% in HSE06, 5% in DD-PBE0 and 14% in HISS (root mean squares, over their mean of 1.3 eV). These defects' prefactors weren't tested, and nor was the harmonic approximation. We know of no measured barrier or rate that is surely this defect's, so these values are unchecked."], "members": [{"member": "In:Ga:Zn = 2:1:1, cooled at 10 K/ps", "note": "Over 5 of 8 sites, with a standard error of about 2.98. Those that have it needn't be typical. At 5 of them, in some method and with electrons at the conduction edge, the defect may sooner change its charge.", "r²SCAN": 4.6, "HSE06": 4.4, "DD-PBE0": 4.4, "HISS": 4.2, "HSE06, relaxed": 4.6}, {"member": "In:Ga:Zn = 2:1:2, cooled at 10 K/ps", "note": "Over 4 of 7 sites, with a standard error of about 2.70. Those that have it needn't be typical. At 4 of them, in some method and with electrons at the conduction edge, the defect may sooner change its charge.", "r²SCAN": 2.8, "HSE06": 1.8, "DD-PBE0": 1.7, "HISS": 1.3}], "agreement": {"margin": 4.21, "all methods": {"on_each_member's_sign": {"agree": 0, "disagree": 0, "too_close_to_tell": 2}, "on_each_pair's_order": {"agree": 0, "disagree": 0, "too_close_to_tell": 1}}, "HSE06 against r²SCAN": {"on_each_member's_sign": {"agree": 1, "disagree": 0, "too_close_to_tell": 1}, "on_each_pair's_order": {"agree": 0, "disagree": 0, "too_close_to_tell": 1}, "mean_difference": -0.6, "mean_absolute_difference_as_percent_of_the_mean_size": null, "mean_absolute_difference_in_changes_between_members_as_percent_of_their_mean_size": null}, "DD-PBE0 against r²SCAN": {"on_each_member's_sign": {"agree": 1, "disagree": 0, "too_close_to_tell": 1}, "on_each_pair's_order": {"agree": 0, "disagree": 0, "too_close_to_tell": 1}, "mean_difference": -0.65, "mean_absolute_difference_as_percent_of_the_mean_size": null, "mean_absolute_difference_in_changes_between_members_as_percent_of_their_mean_size": null}, "HISS against r²SCAN": {"on_each_member's_sign": {"agree": 0, "disagree": 0, "too_close_to_tell": 2}, "on_each_pair's_order": {"agree": 0, "disagree": 0, "too_close_to_tell": 1}, "mean_difference": -0.95, "mean_absolute_difference_as_percent_of_the_mean_size": null, "mean_absolute_difference_in_changes_between_members_as_percent_of_their_mean_size": null}}}]}